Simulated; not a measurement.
{"formula": "AgH2As3O9", "space_group": "P-1", "property": "electric field gradients and quadrupole couplings", "method": {"name": "r²SCAN", "program": "dft", "known_error": "In our tests on 74 crystals, 83 quadrupole couplings of various elements lay typically 10% from the measured ones, and within 25% four times in five, though small ones can be far off."}, "notes": ["The gradients are for atoms at rest. Vzz is the tensor's principal value of largest size. A coupling is the size of eQVzz/h, for the isotope's tabulated quadrupole moment Q (Stone, IAEA, INDC(NDS)-0833, 2021). A site's number counts its element's sites in the structure's order.", "Our tests had no ²H. Where water or a CH₃, NH₃ or NH₄ group turns, a measured coupling is an average, and can be far smaller.", "The remaining notes are on the crystal's structure and ground state.", "r²SCAN puts Cu's and Ag's filled d levels too high, so such a compound's gap is typically 0.8 to 1.5 eV too narrow, and can close."], "caution": "Some of these results are doubtful; see the notes after them.", "values": {"sites": {"Ag": {"Vzz_1e21_V_per_m2": -5.85, "asymmetry": 0.83}, "H1": {"Vzz_1e21_V_per_m2": 3.54, "asymmetry": 0.12, "isotope": "2H", "quadrupole_coupling_size_MHz": 0.245, "highest_NQR_line_MHz": 0.191}, "H2": {"Vzz_1e21_V_per_m2": 2.22, "asymmetry": 0.19, "isotope": "2H", "quadrupole_coupling_size_MHz": 0.153, "highest_NQR_line_MHz": 0.122}, "As1": {"Vzz_1e21_V_per_m2": -11.9, "asymmetry": 0.54, "Vzz_axis": "towards a neighbouring O", "isotope": "75As", "quadrupole_coupling_size_MHz": 89.6, "highest_NQR_line_MHz": 46.9}, "As2": {"Vzz_1e21_V_per_m2": -9.72, "asymmetry": 0.3, "Vzz_axis": "towards a neighbouring O", "isotope": "75As", "quadrupole_coupling_size_MHz": 73.1, "highest_NQR_line_MHz": 37.1}, "As3": {"Vzz_1e21_V_per_m2": 3.44, "asymmetry": 0.69, "Vzz_axis": "towards a neighbouring O", "isotope": "75As", "quadrupole_coupling_size_MHz": 25.9, "highest_NQR_line_MHz": 13.9}, "O1": {"Vzz_1e21_V_per_m2": 14.9, "asymmetry": 0.26, "isotope": "17O", "quadrupole_coupling_size_MHz": 9.25, "highest_NQR_line_MHz": 2.74}, "O2": {"Vzz_1e21_V_per_m2": 14.8, "asymmetry": 0.7, "isotope": "17O", "quadrupole_coupling_size_MHz": 9.14, "highest_NQR_line_MHz": 2.54}, "O3": {"Vzz_1e21_V_per_m2": -14.5, "asymmetry": 0.88, "isotope": "17O", "quadrupole_coupling_size_MHz": 8.96, "highest_NQR_line_MHz": 2.42}, "O4": {"Vzz_1e21_V_per_m2": 14.3, "asymmetry": 0.79, "isotope": "17O", "quadrupole_coupling_size_MHz": 8.85, "highest_NQR_line_MHz": 2.42}, "O5": {"Vzz_1e21_V_per_m2": -13.3, "asymmetry": 0.95, "isotope": "17O", "quadrupole_coupling_size_MHz": 8.24, "highest_NQR_line_MHz": 2.2}, "O6": {"Vzz_1e21_V_per_m2": 15.6, "asymmetry": 0.57, "isotope": "17O", "quadrupole_coupling_size_MHz": 9.66, "highest_NQR_line_MHz": 2.74}, "O7": {"Vzz_1e21_V_per_m2": 14.7, "asymmetry": 0.28, "isotope": "17O", "quadrupole_coupling_size_MHz": 9.11, "highest_NQR_line_MHz": 2.69}, "O8": {"Vzz_1e21_V_per_m2": -12.6, "asymmetry": 0.7, "isotope": "17O", "quadrupole_coupling_size_MHz": 7.81, "highest_NQR_line_MHz": 2.17}, "O9": {"Vzz_1e21_V_per_m2": 14.5, "asymmetry": 0.83, "isotope": "17O", "quadrupole_coupling_size_MHz": 8.95, "highest_NQR_line_MHz": 2.44}}}, "structure": {"cell": {"a": 7.197, "b": 7.673, "c": 7.914, "alpha": 110.82, "beta": 106.55, "gamma": 105.59}, "sites": [["Ag", "2i", 0.2012, 0.175, 0.4598], ["H", "2i", 0.1463, 0.8179, 0.8944], ["H", "2i", 0.3669, 0.6303, 0.5719], ["As", "2i", 0.1278, 0.6501, 0.3319], ["As", "2i", 0.3166, 0.1685, 0.0484], ["As", "2i", 0.3441, 0.564, 0.0234], ["O", "2i", 0.099, 0.8541, 0.4566], ["O", "2i", 0.1054, 0.5561, 0.8534], ["O", "2i", 0.1159, 0.9308, 0.8815], ["O", "2i", 0.1853, 0.316, 0.0016], ["O", "2i", 0.2174, 0.5319, 0.4637], ["O", "2i", 0.3073, 0.715, 0.2356], ["O", "2i", 0.405, 0.2095, 0.281], ["O", "2i", 0.4122, 0.4332, 0.8207], ["O", "2i", 0.4888, 0.8131, 0.0394]], "relaxed_in": "r²SCAN", "starting_structure": "a measured one from the Crystallography Open Database"}, "ground_state": {"method": "r²SCAN", "program": "dft", "energy_above_hull_meV_per_atom": 0, "magnetic_order": "none"}, "notes_on_the_results": {"notes": ["By Löwdin's projections, As1's p orbital along the axis of Vzz holds 0.65 electrons, and the two across it 0.65 each on average; As2's p orbital along the axis of Vzz holds 0.65 electrons, and the two across it 0.65 each on average; As3's p orbital along the axis of Vzz holds 0.65 electrons, and the two across it 0.66 each on average. These counts move charge from anions to cations, so they compare only between sites with like neighbours, and to about 0.03 electron. In our tests an imbalance of under 0.2 electron followed the gradient poorly.", "Where the asymmetry is near 1, Vzz's sign and axis say little."]}, "run_times": {"this_property": ["r²SCAN single point with electric field gradients (30 atoms, 120 k-points): 21 s on 16 vCPUs (AMD EPYC).", "r²SCAN single point (30 atoms, 120 k-points): 28 s on 16 vCPUs (AMD EPYC).", "Together these used 13 vCPU-minutes."]}}